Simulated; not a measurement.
{"material": "monolayer MoS₂ on ZrC(100)", "family": "contacts to monolayer semiconductors", "design": {"channel": "MoS2", "contact": "ZrC", "face": null}, "system": "monolayer MoS₂ on ZrC(100)", "channel": "MoS₂", "contact": "ZrC", "contact_structure": "rock salt", "contact_face": "(100)", "method": "One unstrained sheet on a slab of the contact, relaxed in r²SCAN+rVV10 by our DFT code, with 0.1 eV of Gaussian smearing, from a structure that the learned potential PET-MAD had chosen and relaxed. The free sheet's HSE06 band edges, with spin–orbit shifts from r²SCAN in VASP, are placed by the electrostatic potential at the sheet's innermost atoms. The values are the cells' weighted mean.", "check_against_measurements": {"summary": "Against published spectra of 18 monolayers on clean conductors (such as those of Bruix et al.), hole barriers were 0.20 eV off (root mean square, and 0.64 at worst), and the change from one channel to another 0.13 eV off, while three monolayer transistors' electron barriers (Xing et al. and Liu et al.) were 0.16 to 0.63 eV under the calculated ones. The change from one contact to another is much less sure: in those spectra it was 0.23 eV off, no better than predicting no change (0.20), and in devices, mostly of thicker flakes that were calculated as one sheet, it was 0.34 eV off against 0.42, a gain that rests on one laboratory's series, with only 5 of 14 large calculated changes measured at half their size or more. One more measured contact gave no result, as its relaxation didn't settle. A later comparison, with one spectrum each of MoSSe, WSSe, PtTe₂, phosphorene, arsenene and PbI₂ (such as that of Sakano et al.), was worse: their hole barriers were 0.38 eV off (0.73 for phosphorene), and a change of channel 0.41 eV, against 0.73 for predicting none. Beyond those, only the dichalcogenides of Mo and W, PtSe₂, InSe and GaSe were compared. The other properties, the metallic compounds and most of the other contacts weren't.", "properties": {"electron barrier": {"bar": "missed, with an error of 0.23 eV in a change of contact in spectra, against 0.20 for predicting no change, though it met the bar in devices and, over all the spectra, for a change of channel", "least_change_taken_as_resolved": "0.45 eV"}, "hole barrier": {"bar": "missed, with an error of 0.23 eV in a change of contact in spectra, against 0.20 for predicting no change, though it met the bar in devices and, over all the spectra, for a change of channel", "least_change_taken_as_resolved": "0.45 eV"}}, "failed": {"a barrier's change between two contacts, against spectra": "an error in a change of 0.23 eV, against a bar of 0.40 and 0.20 for predicting no change, though it beat that against devices"}}, "limits": "This is an ideal, clean and static contact to an undoped sheet, unlike a metal that is evaporated straight onto one. The free sheet's edges are moved rigidly, which leaves out the contact's screening of the gap and the mixing of their states. Barriers read from transistors can be far lower. Only pure Fe, Co and Ni have spin, and no charge density wave is looked for, though a contact's free top layer can relax into one. The sheet can shift one thin slab's work function by up to about 0.3 eV.", "caution": "Some of these results are doubtful; see the notes after them.", "definitions": "The electron barrier is the sheet's conduction edge less the Fermi level, and the hole barrier the Fermi level less its valence edge. The spacing is between the two facing planes of atoms. The work of separation parts the two without letting either relax.", "free_sheet": {"structure": "2H", "lattice_A": [3.172, 3.172], "ionisation_energy_eV": 6.305, "electron_affinity_eV": 4.228}, "values": {"electron_barrier_eV": 0.184, "hole_barrier_eV": 1.894, "work_function_of_slab_underside_eV": 3.976, "vacuum_level_change_on_adding_sheet_eV": 0.433, "rigid_work_of_separation_J_per_m2": 0.564, "spacing_between_outer_planes_A": 3.019}, "cells": [{"contact_thickness": "4 planes", "contact_strains": [0.0118, -0.0264], "area_A2": 130.73, "weight": 0.5, "values": {"electron_barrier_eV": 0.162, "hole_barrier_eV": 1.915, "work_function_of_slab_underside_eV": 3.905, "vacuum_level_change_on_adding_sheet_eV": 0.479, "rigid_work_of_separation_J_per_m2": 0.568, "spacing_between_outer_planes_A": 3.015}, "largest_force_eV_per_A": 0.038, "structure_from_learned_potential": {"cell_A": [[-9.517, 0.0, 0.0], [4.758, -13.736, 0.0], [0.0, 0.0, 27.368]], "symbols": ["Mo", "S", "S", "Mo", "S", "S", "Mo", "S", "S", "Mo", "S", "S", "Mo", "S", "S", "Mo", "S", "S", "Mo", "S", "S", "Mo", "S", "S", "Mo", "S", "S", "Mo", "S", "S", "Mo", "S", "S", "Mo", "S", "S", "Mo", "S", "S", "Mo", "S", "S", "Mo", "S", "S", "Zr", "Zr", "Zr", "Zr", "Zr", "Zr", "Zr", "Zr", "Zr", "Zr", "Zr", "Zr", "C", "C", "C", "C", "C", "C", "C", "C", "C", "C", "C", "C", "Zr", "Zr", "Zr", "Zr", "Zr", "Zr", "Zr", "Zr", "Zr", "Zr", "Zr", "Zr", "C", "C", "C", "C", "C", "C", "C", "C", "C", "C", "C", "C", "Zr", "Zr", "Zr", "Zr", "Zr", "Zr", "Zr", "Zr", "Zr", "Zr", "Zr", "Zr", "C", "C", "C", "C", "C", "C", "C", "C", "C", "C", "C", "C", "Zr", "Zr", "Zr", "Zr", "Zr", "Zr", "Zr", "Zr", "Zr", "Zr", "Zr", "Zr", "C", "C", "C", "C", "C", "C", "C", "C", "C", "C", "C", "C"], "positions_A": [[-3.51, -11.214, 18.776], [-3.482, -9.385, 20.342], [-3.544, -9.38, 17.229], [-5.088, -8.465, 18.819], [-5.079, -6.621, 20.368], [-5.106, -6.634, 17.272], [-6.668, -5.705, 18.807], [-6.672, -3.863, 20.35], [-6.648, -3.873, 17.246], [-8.255, -2.974, 18.769], [-8.252, -1.142, 20.33], [-8.245, -1.145, 17.216], [-0.323, -11.202, 18.743], [-0.333, -9.38, 20.308], [-0.306, -9.363, 17.183], [-1.919, -8.47, 18.743], [-1.904, -6.645, 20.31], [-1.942, -6.639, 17.184], [-3.505, -5.718, 18.78], [-3.492, -3.883, 20.334], [-3.534, -3.894, 17.219], [-5.082, -2.95, 18.784], [-5.086, -1.113, 20.331], [-5.084, -1.109, 17.218], [-6.675, -0.205, 18.76], [-6.664, 1.622, 20.318], [-6.687, 1.636, 17.196], [2.853, -11.226, 18.8], [2.837, -9.389, 20.363], [2.877, -9.394, 17.265], [1.272, -8.469, 18.774], [1.247, -6.637, 20.335], [1.313, -6.641, 17.221], [-0.321, -5.738, 18.74], [-0.328, -3.909, 20.309], [-0.306, -3.91, 17.188], [-1.913, -2.996, 18.753], [-1.915, -1.164, 20.325], [-1.92, -1.167, 17.212], [-3.491, -0.219, 18.767], [-3.512, 1.608, 20.331], [-3.475, 1.617, 17.216], [-0.328, -0.25, 18.776], [-0.32, 1.584, 20.347], [-0.334, 1.58, 17.244], [-7.143, -2.293, 14.027], [-0.002, -13.745, 14.031], [-4.752, -4.579, 14.031], [-2.377, -2.285, 14.031], [0.003, 0.002, 14.03], [-4.75, -9.16, 14.034], [-2.369, -6.868, 14.042], [-0.007, -4.573, 14.037], [-2.371, -11.455, 14.035], [-0.008, -9.163, 14.043], [2.367, -6.868, 14.034], [2.37, -11.45, 14.032], [2.382, -13.727, 13.999], [-4.746, -11.434, 14.003], [0.001, -2.281, 13.999], [-2.37, -13.741, 13.999], [-0.001, -11.451, 13.998], [-0.002, -6.866, 14.002], [-7.141, -4.586, 14.005], [-4.75, -2.297, 14.001], [2.372, -9.151, 14.006], [-4.742, -6.871, 14.009], [-2.365, -4.575, 13.999], [-2.364, -9.159, 14.0], [0.0, -2.289, 11.71], [-2.379, -13.736, 11.71], [-7.138, -4.579, 11.71], [-4.758, -2.289, 11.71], [2.379, -13.736, 11.71], [2.379, -9.158, 11.71], [-4.758, -6.868, 11.71], [-2.379, -4.579, 11.71], [-4.758, -11.447, 11.71], [-2.379, -9.158, 11.71], [0.0, -6.868, 11.71], [0.0, -11.447, 11.71], [0.0, -13.736, 11.742], [2.379, -11.447, 11.742], [-2.379, -2.289, 11.742], [4.758, -13.736, 11.742], [-2.379, -11.447, 11.742], [-2.379, -6.868, 11.742], [0.0, -4.579, 11.742], [-7.138, -2.289, 11.742], [0.0, -9.158, 11.742], [2.379, -6.868, 11.742], [-4.758, -4.579, 11.742], [-4.758, -9.158, 11.742], [-2.379, -2.289, 9.379], [4.758, -13.736, 9.379], [0.0, -4.579, 9.379], [-7.138, -2.289, 9.379], [0.0, -13.736, 9.379], [0.0, -9.158, 9.379], [2.379, -6.868, 9.379], [-4.758, -4.579, 9.379], [2.379, -11.447, 9.379], [-4.758, -9.158, 9.379], [-2.379, -6.868, 9.379], [-2.379, -11.447, 9.379], [-2.379, -13.736, 9.335], [0.0, -11.447, 9.335], [-4.758, -2.289, 9.335], [2.379, -13.736, 9.335], [-4.758, -11.447, 9.335], [-4.758, -6.868, 9.335], [-2.379, -4.579, 9.335], [0.0, -2.289, 9.335], [-2.379, -9.158, 9.335], [0.0, -6.868, 9.335], [-7.138, -4.579, 9.335], [2.379, -9.158, 9.335], [-4.758, -2.289, 7.07], [2.379, -13.736, 7.07], [-2.379, -4.579, 7.07], [0.0, -2.289, 7.07], [-2.379, -13.736, 7.07], [-2.379, -9.158, 7.07], [0.0, -6.868, 7.07], [-7.138, -4.579, 7.07], [0.0, -11.447, 7.07], [2.379, -9.158, 7.07], [-4.758, -6.868, 7.07], [-4.758, -11.447, 7.07], [-9.517, 0.0, 7.0], [-2.379, -11.447, 7.0], [-7.138, -2.289, 7.0], [-4.758, 0.0, 7.0], [2.379, -11.447, 7.0], [-7.138, -6.868, 7.0], [-4.758, -4.579, 7.0], [-2.379, -2.289, 7.0], [-4.758, -9.158, 7.0], [-2.379, -6.868, 7.0], [0.0, -4.579, 7.0], [0.0, -9.158, 7.0]]}, "structure_after_dft": {"cell_A": [[-9.517, 0.0, 0.0], [4.758, -13.736, 0.0], [0.0, 0.0, 27.368]], "symbols": ["Mo", "S", "S", "Mo", "S", "S", "Mo", "S", "S", "Mo", "S", "S", "Mo", "S", "S", "Mo", "S", "S", "Mo", "S", "S", "Mo", "S", "S", "Mo", "S", "S", "Mo", "S", "S", "Mo", "S", "S", "Mo", "S", "S", "Mo", "S", "S", "Mo", "S", "S", "Mo", "S", "S", "Zr", "Zr", "Zr", "Zr", "Zr", "Zr", "Zr", "Zr", "Zr", "Zr", "Zr", "Zr", "C", "C", "C", "C", "C", "C", "C", "C", "C", "C", "C", "C", "Zr", "Zr", "Zr", "Zr", "Zr", "Zr", "Zr", "Zr", "Zr", "Zr", "Zr", "Zr", "C", "C", "C", "C", "C", "C", "C", "C", "C", "C", "C", "C", "Zr", "Zr", "Zr", "Zr", "Zr", "Zr", "Zr", "Zr", "Zr", "Zr", "Zr", "Zr", "C", "C", "C", "C", "C", "C", "C", "C", "C", "C", "C", "C", "Zr", "Zr", "Zr", "Zr", "Zr", "Zr", "Zr", "Zr", "Zr", "Zr", "Zr", "Zr", "C", "C", "C", "C", "C", "C", "C", "C", "C", "C", "C", "C"], "positions_A": [[-3.512, -11.21, 18.662], [-3.477, -9.383, 20.224], [-3.56, -9.374, 17.106], [-5.09, -8.455, 18.722], [-5.077, -6.609, 20.264], [-5.108, -6.63, 17.161], [-6.662, -5.698, 18.701], [-6.671, -3.85, 20.232], [-6.647, -3.866, 17.122], [-8.253, -2.972, 18.648], [-8.247, -1.14, 20.201], [-8.248, -1.143, 17.087], [-0.316, -11.201, 18.621], [-0.333, -9.382, 20.179], [-0.299, -9.366, 17.054], [-1.922, -8.473, 18.619], [-1.899, -6.649, 20.177], [-1.947, -6.647, 17.055], [-3.508, -5.717, 18.668], [-3.492, -3.877, 20.209], [-3.543, -3.897, 17.093], [-5.083, -2.941, 18.667], [-5.084, -1.102, 20.201], [-5.081, -1.096, 17.081], [-6.674, -0.199, 18.636], [-6.66, 1.625, 20.187], [-6.691, 1.646, 17.061], [2.859, -11.217, 18.698], [2.837, -9.384, 20.261], [2.883, -9.387, 17.158], [1.28, -8.466, 18.663], [1.248, -6.632, 20.212], [1.329, -6.644, 17.091], [-0.316, -5.744, 18.612], [-0.328, -3.916, 20.174], [-0.304, -3.922, 17.056], [-1.914, -3.0, 18.627], [-1.915, -1.171, 20.195], [-1.916, -1.173, 17.084], [-3.486, -0.216, 18.645], [-3.512, 1.608, 20.208], [-3.456, 1.627, 17.089], [-0.327, -0.248, 18.659], [-0.315, 1.58, 20.234], [-0.337, 1.586, 17.132], [-7.141, -2.292, 14.068], [-0.006, -13.75, 14.076], [-4.749, -4.576, 14.07], [-2.375, -2.277, 14.075], [0.004, 0.004, 14.066], [-4.745, -9.161, 14.079], [-2.367, -6.861, 14.093], [-0.008, -4.564, 14.088], [-2.366, -11.458, 14.089], [-0.01, -9.16, 14.095], [2.362, -6.865, 14.082], [2.364, -11.453, 14.075], [2.376, -13.726, 14.077], [-4.75, -11.437, 14.082], [-0.001, -2.277, 14.078], [-2.373, -13.746, 14.078], [-0.007, -11.455, 14.081], [-0.008, -6.864, 14.087], [-7.146, -4.588, 14.08], [-4.756, -2.305, 14.076], [2.365, -9.155, 14.086], [-4.746, -6.873, 14.086], [-2.369, -4.571, 14.082], [-2.365, -9.159, 14.087], [0.0, -2.289, 11.766], [-2.379, -13.736, 11.766], [-7.138, -4.579, 11.766], [-4.758, -2.289, 11.766], [2.379, -13.736, 11.766], [2.379, -9.158, 11.766], [-4.758, -6.868, 11.766], [-2.379, -4.579, 11.766], [-4.758, -11.447, 11.766], [-2.379, -9.158, 11.766], [0.0, -6.868, 11.766], [0.0, -11.447, 11.766], [0.0, -13.736, 11.787], [2.379, -11.447, 11.787], [-2.379, -2.289, 11.787], [4.758, -13.736, 11.787], [-2.379, -11.447, 11.787], [-2.379, -6.868, 11.787], [0.0, -4.579, 11.787], [-7.138, -2.289, 11.787], [0.0, -9.158, 11.787], [2.379, -6.868, 11.787], [-4.758, -4.579, 11.787], [-4.758, -9.158, 11.787], [-2.379, -2.289, 9.431], [4.758, -13.736, 9.431], [0.0, -4.579, 9.431], [-7.138, -2.289, 9.431], [0.0, -13.736, 9.431], [0.0, -9.158, 9.431], [2.379, -6.868, 9.431], [-4.758, -4.579, 9.431], [2.379, -11.447, 9.431], [-4.758, -9.158, 9.431], [-2.379, -6.868, 9.431], [-2.379, -11.447, 9.431], [-2.379, -13.736, 9.399], [0.0, -11.447, 9.399], [-4.758, -2.289, 9.399], [2.379, -13.736, 9.399], [-4.758, -11.447, 9.399], [-4.758, -6.868, 9.399], [-2.379, -4.579, 9.399], [0.0, -2.289, 9.399], [-2.379, -9.158, 9.399], [0.0, -6.868, 9.399], [-7.138, -4.579, 9.399], [2.379, -9.158, 9.399], [-4.758, -2.289, 7.134], [2.379, -13.736, 7.134], [-2.379, -4.579, 7.134], [0.0, -2.289, 7.134], [-2.379, -13.736, 7.134], [-2.379, -9.158, 7.134], [0.0, -6.868, 7.134], [-7.138, -4.579, 7.134], [0.0, -11.447, 7.134], [2.379, -9.158, 7.134], [-4.758, -6.868, 7.134], [-4.758, -11.447, 7.134], [-9.517, 0.0, 7.085], [-2.379, -11.447, 7.085], [-7.138, -2.289, 7.085], [-4.758, 0.0, 7.085], [2.379, -11.447, 7.085], [-7.138, -6.868, 7.085], [-4.758, -4.579, 7.085], [-2.379, -2.289, 7.085], [-4.758, -9.158, 7.085], [-2.379, -6.868, 7.085], [0.0, -4.579, 7.085], [0.0, -9.158, 7.085]]}}, {"contact_thickness": "5 planes", "contact_strains": [0.0118, -0.0264], "area_A2": 130.73, "weight": 0.5, "values": {"electron_barrier_eV": 0.206, "hole_barrier_eV": 1.872, "work_function_of_slab_underside_eV": 4.047, "vacuum_level_change_on_adding_sheet_eV": 0.388, "rigid_work_of_separation_J_per_m2": 0.56, "spacing_between_outer_planes_A": 3.024}, "largest_force_eV_per_A": 0.008, "structure_from_learned_potential": {"cell_A": [[-9.517, 0.0, 0.0], [4.758, -13.736, 0.0], [0.0, 0.0, 29.745]], "symbols": ["Mo", "S", "S", "Mo", "S", "S", "Mo", "S", "S", "Mo", "S", "S", "Mo", "S", "S", "Mo", "S", "S", "Mo", "S", "S", "Mo", "S", "S", "Mo", "S", "S", "Mo", "S", "S", "Mo", "S", "S", "Mo", "S", "S", "Mo", "S", "S", "Mo", "S", "S", "Mo", "S", "S", "Zr", "Zr", "Zr", "Zr", "Zr", "Zr", "Zr", "Zr", "Zr", "Zr", "Zr", "Zr", "C", "C", "C", "C", "C", "C", "C", "C", "C", "C", "C", "C", "Zr", "Zr", "Zr", "Zr", "Zr", "Zr", "Zr", "Zr", "Zr", "Zr", "Zr", "Zr", "C", "C", "C", "C", "C", "C", "C", "C", "C", "C", "C", "C", "Zr", "Zr", "Zr", "Zr", "Zr", "Zr", "Zr", "Zr", "Zr", "Zr", "Zr", "Zr", "C", "C", "C", "C", "C", "C", "C", "C", "C", "C", "C", "C", "Zr", "Zr", "Zr", "Zr", "Zr", "Zr", "Zr", "Zr", "Zr", "Zr", "Zr", "Zr", "C", "C", "C", "C", "C", "C", "C", "C", "C", "C", "C", "C", "Zr", "Zr", "Zr", "Zr", "Zr", "Zr", "Zr", "Zr", "Zr", "Zr", "Zr", "Zr", "C", "C", "C", "C", "C", "C", "C", "C", "C", "C", "C", "C"], "positions_A": [[-3.514, -11.213, 21.153], [-3.487, -9.384, 22.719], [-3.549, -9.378, 19.606], [-5.093, -8.463, 21.197], [-5.084, -6.62, 22.745], [-5.112, -6.633, 19.649], [-6.674, -5.704, 21.185], [-6.678, -3.862, 22.727], [-6.654, -3.873, 19.622], [-8.26, -2.972, 21.146], [-8.257, -1.141, 22.706], [-8.251, -1.143, 19.593], [-0.328, -11.201, 21.121], [-0.339, -9.379, 22.686], [-0.311, -9.362, 19.561], [-1.924, -8.468, 21.121], [-1.909, -6.643, 22.688], [-1.947, -6.638, 19.562], [-3.509, -5.717, 21.157], [-3.498, -3.881, 22.711], [-3.539, -3.893, 19.596], [-5.087, -2.949, 21.161], [-5.091, -1.112, 22.707], [-5.089, -1.108, 19.595], [-6.68, -0.204, 21.138], [-6.67, 1.623, 22.695], [-6.692, 1.637, 19.573], [2.847, -11.225, 21.177], [2.832, -9.388, 22.741], [2.87, -9.392, 19.642], [1.266, -8.467, 21.152], [1.242, -6.635, 22.713], [1.307, -6.64, 19.599], [-0.327, -5.736, 21.118], [-0.333, -3.907, 22.687], [-0.311, -3.908, 19.565], [-1.918, -2.994, 21.13], [-1.92, -1.162, 22.701], [-1.925, -1.165, 19.588], [-3.496, -0.218, 21.144], [-3.517, 1.609, 22.708], [-3.481, 1.619, 19.592], [-0.334, -0.248, 21.152], [-0.326, 1.586, 22.724], [-0.339, 1.583, 19.62], [-7.144, -2.293, 16.397], [-0.003, -13.745, 16.4], [-4.752, -4.58, 16.4], [-2.378, -2.286, 16.401], [0.002, 0.002, 16.4], [-4.751, -9.16, 16.404], [-2.37, -6.868, 16.412], [-0.008, -4.574, 16.406], [-2.372, -11.455, 16.405], [-0.008, -9.163, 16.413], [2.367, -6.868, 16.404], [2.37, -11.45, 16.402], [2.381, -13.727, 16.375], [-4.746, -11.434, 16.378], [0.001, -2.281, 16.374], [-2.371, -13.741, 16.374], [-0.001, -11.451, 16.373], [-0.003, -6.866, 16.377], [-7.142, -4.586, 16.381], [-4.75, -2.297, 16.377], [2.372, -9.151, 16.382], [-4.742, -6.87, 16.386], [-2.365, -4.575, 16.375], [-2.364, -9.159, 16.376], [0.0, -2.289, 14.08], [-2.379, -13.736, 14.08], [-7.138, -4.579, 14.08], [-4.758, -2.289, 14.08], [2.379, -13.736, 14.08], [2.379, -9.158, 14.08], [-4.758, -6.868, 14.08], [-2.379, -4.579, 14.08], [-4.758, -11.447, 14.08], [-2.379, -9.158, 14.08], [0.0, -6.868, 14.08], [0.0, -11.447, 14.08], [0.0, -13.736, 14.115], [2.379, -11.447, 14.115], [-2.379, -2.289, 14.115], [4.758, -13.736, 14.115], [-2.379, -11.447, 14.115], [-2.379, -6.868, 14.115], [0.0, -4.579, 14.115], [-7.138, -2.289, 14.115], [0.0, -9.158, 14.115], [2.379, -6.868, 14.115], [-4.758, -4.579, 14.115], [-4.758, -9.158, 14.115], [-2.379, -2.289, 11.727], [4.758, -13.736, 11.727], [0.0, -4.579, 11.727], [-7.138, -2.289, 11.727], [0.0, -13.736, 11.727], [0.0, -9.158, 11.727], [2.379, -6.868, 11.727], [-4.758, -4.579, 11.727], [2.379, -11.447, 11.727], [-4.758, -9.158, 11.727], [-2.379, -6.868, 11.727], [-2.379, -11.447, 11.727], [-2.379, -13.736, 11.718], [0.0, -11.447, 11.718], [-4.758, -2.289, 11.718], [2.379, -13.736, 11.718], [-4.758, -11.447, 11.718], [-4.758, -6.868, 11.718], [-2.379, -4.579, 11.718], [0.0, -2.289, 11.718], [-2.379, -9.158, 11.718], [0.0, -6.868, 11.718], [-7.138, -4.579, 11.718], [2.379, -9.158, 11.718], [-4.758, -2.289, 9.386], [2.379, -13.736, 9.386], [-2.379, -4.579, 9.386], [0.0, -2.289, 9.386], [-2.379, -13.736, 9.386], [-2.379, -9.158, 9.386], [0.0, -6.868, 9.386], [-7.138, -4.579, 9.386], [0.0, -11.447, 9.386], [2.379, -9.158, 9.386], [-4.758, -6.868, 9.386], [-4.758, -11.447, 9.386], [-9.517, 0.0, 9.349], [-2.379, -11.447, 9.349], [-7.138, -2.289, 9.349], [-4.758, 0.0, 9.349], [2.379, -11.447, 9.349], [-7.138, -6.868, 9.349], [-4.758, -4.579, 9.349], [-2.379, -2.289, 9.349], [-4.758, -9.158, 9.349], [-2.379, -6.868, 9.349], [0.0, -4.579, 9.349], [0.0, -9.158, 9.349], [-7.138, -2.289, 7.078], [0.0, -13.736, 7.078], [-4.758, -4.579, 7.078], [-2.379, -2.289, 7.078], [4.758, -13.736, 7.078], [-4.758, -9.158, 7.078], [-2.379, -6.868, 7.078], [0.0, -4.579, 7.078], [-2.379, -11.447, 7.078], [0.0, -9.158, 7.078], [2.379, -6.868, 7.078], [2.379, -11.447, 7.078], [2.379, -13.736, 7.0], [-4.758, -11.447, 7.0], [0.0, -2.289, 7.0], [-7.138, 0.0, 7.0], [0.0, -11.447, 7.0], [0.0, -6.868, 7.0], [-7.138, -4.579, 7.0], [-4.758, -2.289, 7.0], [2.379, -9.158, 7.0], [-4.758, -6.868, 7.0], [-2.379, -4.579, 7.0], [-2.379, -9.158, 7.0]]}, "structure_after_dft": {"cell_A": [[-9.517, 0.0, 0.0], [4.758, -13.736, 0.0], [0.0, 0.0, 29.745]], "symbols": ["Mo", "S", "S", "Mo", "S", "S", "Mo", "S", "S", "Mo", "S", "S", "Mo", "S", "S", "Mo", "S", "S", "Mo", "S", "S", "Mo", "S", "S", "Mo", "S", "S", "Mo", "S", "S", "Mo", "S", "S", "Mo", "S", "S", "Mo", "S", "S", "Mo", "S", "S", "Mo", "S", "S", "Zr", "Zr", "Zr", "Zr", "Zr", "Zr", "Zr", "Zr", "Zr", "Zr", "Zr", "Zr", "C", "C", "C", "C", "C", "C", "C", "C", "C", "C", "C", "C", "Zr", "Zr", "Zr", "Zr", "Zr", "Zr", "Zr", "Zr", "Zr", "Zr", "Zr", "Zr", "C", "C", "C", "C", "C", "C", "C", "C", "C", "C", "C", "C", "Zr", "Zr", "Zr", "Zr", "Zr", "Zr", "Zr", "Zr", "Zr", "Zr", "Zr", "Zr", "C", "C", "C", "C", "C", "C", "C", "C", "C", "C", "C", "C", "Zr", "Zr", "Zr", "Zr", "Zr", "Zr", "Zr", "Zr", "Zr", "Zr", "Zr", "Zr", "C", "C", "C", "C", "C", "C", "C", "C", "C", "C", "C", "C", "Zr", "Zr", "Zr", "Zr", "Zr", "Zr", "Zr", "Zr", "Zr", "Zr", "Zr", "Zr", "C", "C", "C", "C", "C", "C", "C", "C", "C", "C", "C", "C"], "positions_A": [[-3.517, -11.208, 21.032], [-3.482, -9.382, 22.596], [-3.564, -9.371, 19.475], [-5.095, -8.453, 21.093], [-5.082, -6.607, 22.637], [-5.111, -6.628, 19.531], [-6.666, -5.697, 21.072], [-6.675, -3.847, 22.602], [-6.652, -3.866, 19.491], [-8.257, -2.971, 21.018], [-8.253, -1.138, 22.57], [-8.252, -1.141, 19.454], [-0.321, -11.2, 20.991], [-0.337, -9.381, 22.55], [-0.304, -9.363, 19.426], [-1.927, -8.471, 20.992], [-1.904, -6.647, 22.55], [-1.95, -6.646, 19.428], [-3.514, -5.716, 21.04], [-3.497, -3.874, 22.58], [-3.547, -3.898, 19.462], [-5.088, -2.94, 21.036], [-5.088, -1.1, 22.57], [-5.086, -1.095, 19.448], [-6.678, -0.198, 21.005], [-6.665, 1.626, 22.557], [-6.695, 1.648, 19.43], [2.855, -11.214, 21.066], [2.832, -9.382, 22.632], [2.877, -9.382, 19.527], [1.276, -8.464, 21.035], [1.244, -6.63, 22.585], [1.323, -6.642, 19.462], [-0.32, -5.742, 20.986], [-0.332, -3.912, 22.545], [-0.309, -3.921, 19.427], [-1.92, -2.998, 20.997], [-1.919, -1.168, 22.563], [-1.922, -1.172, 19.451], [-3.491, -0.215, 21.012], [-3.515, 1.609, 22.577], [-3.462, 1.63, 19.457], [-0.332, -0.245, 21.026], [-0.32, 1.582, 22.602], [-0.342, 1.591, 19.499], [-7.141, -2.291, 16.424], [-0.006, -13.75, 16.433], [-4.749, -4.575, 16.428], [-2.375, -2.277, 16.432], [0.005, 0.004, 16.423], [-4.745, -9.162, 16.437], [-2.367, -6.862, 16.45], [-0.008, -4.564, 16.446], [-2.366, -11.458, 16.445], [-0.01, -9.161, 16.451], [2.363, -6.866, 16.439], [2.364, -11.453, 16.433], [2.375, -13.726, 16.44], [-4.75, -11.438, 16.445], [-0.002, -2.276, 16.441], [-2.374, -13.746, 16.439], [-0.008, -11.455, 16.444], [-0.009, -6.863, 16.451], [-7.146, -4.588, 16.444], [-4.757, -2.304, 16.439], [2.365, -9.156, 16.451], [-4.748, -6.873, 16.451], [-2.37, -4.571, 16.446], [-2.367, -9.159, 16.449], [0.0, -2.289, 14.124], [-2.379, -13.736, 14.124], [-7.138, -4.579, 14.124], [-4.758, -2.289, 14.124], [2.379, -13.736, 14.124], [2.379, -9.158, 14.124], [-4.758, -6.868, 14.124], [-2.379, -4.579, 14.124], [-4.758, -11.447, 14.124], [-2.379, -9.158, 14.124], [0.0, -6.868, 14.124], [0.0, -11.447, 14.124], [0.0, -13.736, 14.154], [2.379, -11.447, 14.154], [-2.379, -2.289, 14.154], [4.758, -13.736, 14.154], [-2.379, -11.447, 14.154], [-2.379, -6.868, 14.154], [0.0, -4.579, 14.154], [-7.138, -2.289, 14.154], [0.0, -9.158, 14.154], [2.379, -6.868, 14.154], [-4.758, -4.579, 14.154], [-4.758, -9.158, 14.154], [-2.379, -2.289, 11.778], [4.758, -13.736, 11.778], [0.0, -4.579, 11.778], [-7.138, -2.289, 11.778], [0.0, -13.736, 11.778], [0.0, -9.158, 11.778], [2.379, -6.868, 11.778], [-4.758, -4.579, 11.778], [2.379, -11.447, 11.778], [-4.758, -9.158, 11.778], [-2.379, -6.868, 11.778], [-2.379, -11.447, 11.778], [-2.379, -13.736, 11.771], [0.0, -11.447, 11.771], [-4.758, -2.289, 11.771], [2.379, -13.736, 11.771], [-4.758, -11.447, 11.771], [-4.758, -6.868, 11.771], [-2.379, -4.579, 11.771], [0.0, -2.289, 11.771], [-2.379, -9.158, 11.771], [0.0, -6.868, 11.771], [-7.138, -4.579, 11.771], [2.379, -9.158, 11.771], [-4.758, -2.289, 9.431], [2.379, -13.736, 9.431], [-2.379, -4.579, 9.431], [0.0, -2.289, 9.431], [-2.379, -13.736, 9.431], [-2.379, -9.158, 9.431], [0.0, -6.868, 9.431], [-7.138, -4.579, 9.431], [0.0, -11.447, 9.431], [2.379, -9.158, 9.431], [-4.758, -6.868, 9.431], [-4.758, -11.447, 9.431], [-9.517, 0.0, 9.396], [-2.379, -11.447, 9.396], [-7.138, -2.289, 9.396], [-4.758, 0.0, 9.396], [2.379, -11.447, 9.396], [-7.138, -6.868, 9.396], [-4.758, -4.579, 9.396], [-2.379, -2.289, 9.396], [-4.758, -9.158, 9.396], [-2.379, -6.868, 9.396], [0.0, -4.579, 9.396], [0.0, -9.158, 9.396], [-7.138, -2.289, 7.135], [0.0, -13.736, 7.135], [-4.758, -4.579, 7.135], [-2.379, -2.289, 7.135], [4.758, -13.736, 7.135], [-4.758, -9.158, 7.135], [-2.379, -6.868, 7.135], [0.0, -4.579, 7.135], [-2.379, -11.447, 7.135], [0.0, -9.158, 7.135], [2.379, -6.868, 7.135], [2.379, -11.447, 7.135], [2.379, -13.736, 7.079], [-4.758, -11.447, 7.079], [0.0, -2.289, 7.079], [-7.138, 0.0, 7.079], [0.0, -11.447, 7.079], [0.0, -6.868, 7.079], [-7.138, -4.579, 7.079], [-4.758, -2.289, 7.079], [2.379, -9.158, 7.079], [-4.758, -6.868, 7.079], [-2.379, -4.579, 7.079], [-2.379, -9.158, 7.079]]}}], "notes_on_the_results": {"notes": ["in the slab's own method the sheet's conduction edge lies at +0.01 eV from the Fermi level, so with 0.1 eV of smearing electrons enter that band and hold the Fermi level there; the electron barrier uses HSE06's edge with its spin–orbit shift, which lies at +0.17 eV from that one", "some of the sheet's atoms lie about a bond's length from the contact's, so mixed states may lie in its gap"]}, "run_times": ["starting structure from the learned potential PET-MAD, 2 runs (141 to 165 atoms): 39 to 50 s each on 16 vCPUs (AMD EPYC, Intel Xeon).", "r²SCAN+rVV10 relaxation in our DFT code, 2 runs (141 to 165 atoms): 234 to 557 s each on 60 vCPUs (AMD EPYC).", "r²SCAN+rVV10 single point in our DFT code, 2 runs (141 to 165 atoms): 231 to 277 s each on 60 vCPUs (AMD EPYC).", "r²SCAN+rVV10 single points on the whole and its two parts in our DFT code, 2 runs (141 to 165 atoms): 313 to 493 s each on 60 vCPUs (AMD EPYC)."]}